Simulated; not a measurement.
{"formula": "Ba2Au5In3", "space_group": "Ibam", "property": "orbital make-up of the electronic states", "method": {"name": "r²SCAN, with Löwdin's projections of the states", "program": "our DFT code", "known_error": "In our tests on 61 crystals, our DFT code and VASP agreed within 0.05 eV on a centre and 1 point on a share nine times in ten, but another choice of orbitals often changes a share by 10 to 60% of itself, and typically moves a centre by 0.1 eV, or by 0.3 for an early metal's d and 0.7 for a metal's p."}, "notes": ["Our DFT code projects the states on free atoms' orbitals, made orthogonal by Löwdin's method, and our own script averages over energy, so counts and shares are approximate.", "A shell's centre is the mean energy of the middle 80% of its filled states, over all its element's atoms, and its marks are the means around their 10% and 90% points. Its count includes its share of the bonds, so a formally empty shell has one too.", "Energies are from the Fermi level, and states are counted down to −12 eV, or −17 for Ba 5p, In 5s and In 5p. A shell may have gaps between its marks, so its centre is a mean and needn't be a level. Weight in a distant band can pull a mark far out, and the centre too.", "Densities of states are of both spins, and are converged to about 5%, except beside narrow peaks and in dips. Those at the Fermi level are averaged over about 0.1 eV, so beside a steep edge they take in its tail.", "The rest of the states lies in shells that aren't named, such as most elements' outer s, or in no orbital, as between the atoms. Most metals' empty p shells aren't projected on, so their neighbours' counts and shares take in part of that weight.", "The empty d shell of Ba is projected on for the shares, and not for the counts.", "The d shell of Ba is wide enough to take in part of the neighbours' states, so its weight at the Fermi level can be too high.", "These states are calculated without spin–orbit coupling, which would split Au 5d, Ba 5p and In 5p."], "structure": {"cell": {"a": 11.172, "b": 13.324, "c": 6.943}, "sites": [["Ba", "8j", 0.2298, 0.1303, 0], ["Au", "4a", 0, 0, 0.25], ["Au", "8g", 0, 0.2822, 0.25], ["Au", "8j", 0.1582, 0.3934, 0], ["In", "4b", 0.5, 0, 0.25], ["In", "8j", 0.0997, 0.8594, 0]], "relaxed_in": "r²SCAN", "starting_structure": "a calculated one from the Alexandria database"}, "values": {"filled_shells": {"Ba 5p": {"electrons_per_atom": 6.0, "centre_eV": -13.93, "lower_mark_eV": -14.0, "upper_mark_eV": -13.6}, "Au 5d": {"electrons_per_atom": 9.7, "centre_eV": -4.59, "lower_mark_eV": -5.5, "upper_mark_eV": -3.4}, "In 5s": {"electrons_per_atom": 1.5, "centre_eV": -5.58, "lower_mark_eV": -8.0, "upper_mark_eV": -1.3}, "In 5p": {"electrons_per_atom": 2.5, "centre_eV": -2.89, "lower_mark_eV": -6.5, "upper_mark_eV": -0.3}}, "states_at_the_fermi_level_per_eV_per_atom": 0.41, "mean_states_per_eV_per_atom_in_ranges_from_the_fermi_level": {"−1.5 to 0 eV": 0.36, "−0.3 to 0 eV": 0.42, "0 to 0.3 eV": 0.47, "0 to 1.5 eV": 0.48}, "shares_at_the_fermi_level_percent": {"In 5p": 46, "Ba 5d": 23, "Au 5d": 9, "In 5s": 5, "the rest": 18}, "states_at_the_fermi_level_per_eV_per_atom_of_its_element": {"Ba 5d": 0.47, "Au 5d": 0.069, "In 5s": 0.068, "In 5p": 0.62}}, "ground_state": {"method": "r²SCAN", "program": "our DFT code", "energy_above_hull_meV_per_atom": 24, "magnetic_order": "none"}, "notes_on_the_results": {"notes": ["Within 1.5 eV of the Fermi level the density of states, per eV and atom and averaged over about 0.1 eV, is highest (0.61) at +0.40 eV. Within 1.5 eV of the Fermi level it is lowest (0.22) at the lower end of that range."]}, "run_times": {"this_property": ["Our DFT code, r²SCAN single point with density of states, 2 runs (20 atoms, 6×6×6 k-mesh, 11×11×11 k-mesh for the density of states): 4.2 to 5.9 min each on 16 vCPUs (Intel Xeon).", "Of these, the runs added for the analysis of the shells (methods run: r²SCAN) used 67 vCPU-minutes.", "Of these, the runs added for the analysis of the Fermi level (methods run: r²SCAN) used 95 vCPU-minutes.", "A calculation may also rest on runs that weren't added for it."]}}